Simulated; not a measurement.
{"formula": "SrAg", "space_group": "Pnma", "property": "optical response and colour of a metal", "method": {"name": "r²SCAN", "program": "dft", "known_error": "In our tests on 21 metals, its reflectance near 633 nm missed the measured one by 4 percentage points in the median, but by 19 to 28 in copper, TiN and AuAl₂, and in an earlier test by 38 in VN."}, "notes": ["The spectrum is that of independent particles, without local fields or spin–orbit coupling. The free electrons' damping isn't calculated, but taken as 0.1 eV. The transitions between bands are smeared by 0.1 eV, and their lifetimes, which would smooth peaks and dips, are left out.", "A reflectance is a flat surface's at normal incidence, and the colour is that of its mirror reflection in daylight. They and ε are means over polarisations. The film is free-standing and has that mean ε, and the sunlight is AM1.5G. The sphere is far smaller than the wavelength, and a value for a range is a mean over photon energy. The dip is the lowest clear local minimum from 390 to 750 nm, and its place is only rough.", "r²SCAN puts the filled d bands of Ag too high, so any transitions from them begin too low, in a true metal by some tenths of an eV.", "The lowest plasmon is taken as the first energy at which ε₁ rises through zero with an ε₂ under 2, or under 5 if that zero is sharp. The strongest peak of energy loss can lie far higher."], "structure": {"cell": {"a": 41.674, "b": 4.764, "c": 6.367}, "sites": [["Sr", "4c", 0.0359, 0.25, 0.1307], ["Sr", "4c", 0.136, 0.25, 0.3683], ["Sr", "4c", 0.236, 0.25, 0.6154], ["Sr", "4c", 0.3361, 0.25, 0.3779], ["Sr", "4c", 0.4362, 0.25, 0.1308], ["Ag", "4c", 0.0068, 0.25, 0.6192], ["Ag", "4c", 0.1068, 0.25, 0.8803], ["Ag", "4c", 0.2069, 0.25, 0.1262], ["Ag", "4c", 0.3067, 0.25, 0.8657], ["Ag", "4c", 0.407, 0.25, 0.6198]], "relaxed_in": "r²SCAN", "starting_structure": "a measured one from the Crystallography Open Database"}, "values": {"unscreened_plasma_energy_of_free_electrons_eV": 3.13, "least_unscreened_plasma_energy_over_polarisations_eV": 2.64, "polarisation_of_plasmon_and_onset": "along b", "lowest_plasmon_eV": 4.3, "interband_onset_eV": null, "width_of_clear_window_above_plasmon_eV": 0.0, "reflectance_percent": {"450 nm": 61, "550 nm": 60, "633 nm": 66, "650 nm": 66}, "permittivity_at_633_nm": {"ε1": -8.7, "ε2": 9.1}, "dip_in_reflectance": {"wavelength_nm": 520, "reflectance_percent": 58}, "interband_ε2": {"0.5 eV": 59, "0.75 eV": 47, "1 eV": 29, "1.25 eV": 18, "1.5 eV": 12, "2 eV": 8.4, "3 eV": 3.5, "5 eV": 2.5}, "plasmonic_quality_−ε1/ε2_at_633_nm": 0.96, "colour_CIELAB": {"L*": 82, "a*": 5, "b*": 0, "C*": 5}, "sunlight_absorbed_by_an_opaque_piece_percent": 33, "daylight_through_a_10_nm_film_percent": 46, "width_of_hyperbolic_range_eV": 0.0, "absorption_of_a_small_sphere_in_water_um2_per_um3": {"400 to 700 nm": 42, "700 to 1350 nm": 6.8}, "mean_interband_ε2_from_800_to_2500_nm": 31}, "ground_state": {"method": "r²SCAN", "program": "dft", "energy_above_hull_meV_per_atom": 0, "magnetic_order": "none"}, "notes_on_the_results": {"notes": ["The free electrons' plasma energy is 3.13 eV (2.9 along a, 3.7 along b and 2.6 along c). The plasmon is given for light polarised along b, where the crystal conducts best. With the transitions between bands, the lowest plasmon lies at 4.30 eV, where that polarisation's ε₁ rises through zero and ε₂, with the free electrons' part, is 1.3. By axis, the lowest plasmons are: 4.20 eV along a, 4.30 eV along b and 4.51 eV along c.", "Up to 8 eV, the mean ε₂ of the transitions between bands has a local peak of 3.0 at 6.2 eV. For light polarised along b, the ε₂ of the transitions between bands is already over 1 at 0.3 eV, the lowest energy that is looked at, so no onset is given. It is over 1 at the plasmon, so no clear window, in which it would stay under 1, opens there.", "At 633 nm, depending on the polarisation, it reflects 63% along a, 71% along b and 64% along c, a contrast of 7 points by the unrounded values.", "Between 0.5 and 5 eV, a small sphere of it in water absorbs with its most prominent peak at 3.41 eV, where its cross-section for each volume is 132 μm² per μm³ and ε is −2.9 + 2.2i for the polarisation that absorbs most. The sphere's plasmon needs ε₁ near −3.5 and a small ε₂.", "From 4.20 eV to 4.50 eV, ε₁ is negative for one polarisation and positive for another, and that is the widest of several such stretches. But to count as hyperbolic it has to be larger in size than ε₂ in both, and no such range is 0.05 eV wide. Within that stretch it comes nearest at 4.39 eV, where ε is 0.46 + 1.5i along a, 0.29 + 1.5i along b and −0.39 + 1.2i along c."]}, "run_times": {"this_property": ["r²SCAN single point with independent-particle optics (40 atoms, 60 k-points, 30-point k-mesh for the optics, 734 bands, k·p interpolation between the k-points): 7.1 min on 16 vCPUs (AMD EPYC)."]}}